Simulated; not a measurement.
{"formula": "YCu2Sb2O4Se2", "space_group": "I4/mmm", "property": "relaxed structure and formation energy", "method": {"name": "r²SCAN+rVV10", "program": "dft", "known_error": "On layered crystals in our tests, it missed measured formation enthalpies by 0.08 eV per atom and volumes by 1.9% on average. Its competing phases and elements may have used any of our builds. Put on one zero, their energies agreed within 0.13 meV per atom in nine of ten, but about one magnetic run in fifty ended in another state."}, "notes": ["A learned potential took the relaxation's first steps, and DFT finished it. No distortion of lower symmetry was looked for, except any that an order of spins or orbitals brings, so the crystal may be unstable against one.", "The values with spin–orbit coupling rest on a further run, with no atom moved. All the others leave it out.", "The hull is built from a list of measured and predicted phases of these elements, in the same method. Most of those were relaxed by a learned potential and then loosely by DFT, which in a few left the potential's cell as it was.", "In our tests the cohesive energies of 22 transition metals missed by 0.4 eV per atom on average, and a compound carries its elements' errors in proportion.", "The states at the Fermi level are averaged over about 0.1 eV.", "Our list of phases has no other structure of this formula, so none was compared."], "structure": {"cell": {"a": 3.769, "c": 24.354}, "sites": [["Y", "2a", 0, 0, 0], ["Cu", "4d", 0, 0.5, 0.25], ["Sb", "4e", 0, 0, 0.3997], ["O", "8g", 0, 0.5, 0.0574], ["Se", "4e", 0, 0, 0.1868]], "relaxed_in": "r²SCAN+rVV10", "before_relaxation": {"source": "a calculated one from the Open Quantum Materials Database", "space_group": "I4/mmm", "cell": {"a": 3.794, "c": 24.448}, "sites": [["Y", "2a", 0, 0, 0], ["Cu", "4d", 0, 0.5, 0.25], ["Sb", "4e", 0, 0, 0.3989], ["O", "8g", 0, 0.5, 0.0577], ["Se", "4e", 0, 0, 0.1863]]}}, "values": {"formation_energy_eV_per_atom": -1.565, "energy_above_hull_meV_per_atom": 10, "cohesive_energy_eV_per_atom": 4.75, "band_gap_eV": 0.0, "states_at_fermi_level_per_eV_per_atom": 0.18, "unenhanced_sommerfeld_coefficient_mJ_per_K2_per_mol_of_atoms": 0.43, "density_g_per_cm3": 6.54, "volume_Å3_per_atom": 15.73, "magnetic_order": "none", "formation_energy_with_spin_orbit_eV_per_atom": -1.558, "band_gap_with_spin_orbit_eV": 0.0, "states_at_fermi_level_with_spin_orbit_per_eV_per_atom": 0.18, "dimensions_of_bonding": 3, "is_polar": false, "nearest_neighbours_Å": {"Sb–O": 2.16, "Y–O": 2.35, "Cu–Se": 2.43}, "neighbours": {"Y": "8 O at 2.35 Å [YO₈ cube]", "Cu": "4 Se at 2.43 Å and 4 Cu at 2.67 Å [CuSe₄ tetrahedron, angles 101 to 114°]", "Sb": "4 O at 2.16 Å and 4 Se at 3.40 Å", "O": "2 Sb at 2.16 Å and 2 Y at 2.35 Å", "Se": "4 Cu at 2.43 Å and 4 Sb at 3.40 Å"}, "shortest_distances_of_other_pairs_Å": {"Y–Sb": 3.62, "Y–Y": 3.77, "Sb–Sb": 3.77}, "lowest_mixture_of_other_formulas": [{"formula": "Y3Sb5O12", "space_group": "I-43m", "share_of_atoms": 0.505, "formation_energy_eV_per_atom": -2.466, "structure_is_from": "the Materials Project"}, {"formula": "Cu3Se2", "space_group": "P-42_1m", "share_of_atoms": 0.303, "formation_energy_eV_per_atom": -0.182, "structure_is_from": "the Materials Project"}, {"formula": "Sb2Se3", "space_group": "Pnma", "share_of_atoms": 0.101, "formation_energy_eV_per_atom": -0.289, "structure_is_from": "the Materials Project"}, {"formula": "YSbO4", "space_group": "P-1", "share_of_atoms": 0.091, "formation_energy_eV_per_atom": -2.699, "structure_is_from": "the Materials Project"}], "energy_above_that_mixture_meV_per_atom": 10}, "notes_on_the_results": {"notes": ["Through its 8 O, Y shares edges with 4 Y and 8 Sb. Through its 4 Se, Cu shares edges with 4 Cu and 4 Sb, and corners with 4 Cu (Cu–Se–Cu 101°) and 8 Sb. Through its 4 O and 4 Se, Sb shares faces with 4 Sb, edges with 4 Y and 4 Cu, and corners with 8 Cu and 4 Sb.", "The strongest bonds, judged by their lengths, form layers, but the longer bonds between those, of which the shortest is Sb–Se at 3.40 Å, add up to enough for the network to count as three-dimensional. They wouldn't if all were about 0.1 Å longer, so calling it three-dimensional says little about how firmly the layers hold.", "The formation energy is relative to hcp Y (ferromagnetic in r²SCAN+rVV10, unlike the real metal; the moments lower that metal by about 40 meV per Y atom), fcc Cu, rhombohedral Sb, O₂ molecules and trigonal Se.", "No lower state came from starting with parallel or opposed spins."]}, "run_times": {"relaxation_and_ground_state": ["The learned potential PET-MAD, first guess at the structure, which DFT may not use (11 atoms): 13 s on 4 vCPUs (AMD EPYC).", "r²SCAN+rVV10 single point, 6 runs (11 atoms): from 9 s (200 k-points, light settings) to 23 s (200 k-points, spin-polarised, light settings) on 4 vCPUs (AMD EPYC), summing to 89 s.", "r²SCAN+rVV10 single point, 3 runs (22 atoms, 100 k-points, spin-polarised, light settings): 15 to 17 s each on 16 vCPUs (AMD EPYC), summing to 47 s.", "r²SCAN+rVV10 relaxation, 2 runs (11 atoms): 11 s (200 k-points, 7 steps) and 14 s (484 k-points, 5 steps) on 16 vCPUs (AMD EPYC).", "r²SCAN+rVV10 single point with band energies (11 atoms, 256 k-points, bands at 152 k-points): 13 s on 16 vCPUs (AMD EPYC).", "r²SCAN+rVV10 single point with density of states (11 atoms, 144 k-points, 1,152-point k-mesh for the density of states): 12 s on 16 vCPUs (AMD EPYC).", "r²SCAN+rVV10+SOC single point with density of states (11 atoms, 144 k-points, 1,152-point k-mesh for the density of states): 29 s on 16 vCPUs (AMD EPYC).", "Together these used 40 vCPU-minutes."]}}